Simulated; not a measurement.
{"formula": "LiLaS2", "space_group": "P2_1/c", "property": "relaxed structure and formation energy", "method": {"name": "r²SCAN", "program": "dft", "known_error": "On compounds other than oxides and halides in our tests, it missed measured formation enthalpies by 0.06 eV per atom and volumes by 1.6% on average. Its competing phases and elements may have used any of our builds. Put on one zero, their energies agreed within 0.13 meV per atom in nine of ten, but about one magnetic run in fifty ended in another state."}, "notes": ["A learned potential took the relaxation's first steps, and DFT finished it. No distortion of lower symmetry was looked for, except any that an order of spins or orbitals brings, so the crystal may be unstable against one.", "The hull is built from a list of measured and predicted phases of these elements, in the same method. Most of those were relaxed by a learned potential and then loosely by DFT, which in a few left the potential's cell as it was.", "A label such as S1 counts that element's sites, in the structure's order.", "The formation energy is relative to bcc Li, double hcp La and orthorhombic S₈.", "The gap in r²SCAN is typically 20 to 30% too narrow, by our tests."], "values": {"formation_energy_eV_per_atom": -2.147, "energy_above_hull_meV_per_atom": 0, "cohesive_energy_eV_per_atom": 5.0, "band_gap_eV": 2.33, "gap_is_direct": false, "least_direct_gap_eV": 2.77, "density_g_per_cm3": 3.97, "volume_Å3_per_atom": 21.97, "magnetic_order": "none", "dimensions_of_bonding": 3, "is_polar": false, "nearest_neighbours_Å": {"Li–S": 2.35, "La–S": 2.89}, "neighbours": {"Li": "4 S at 2.35 to 2.57 Å [LiS₄, with angles of 88 to 136°]", "La": "7 S at 2.89 to 3.04 Å", "S1": "2 Li at 2.35 and 2.40 Å (152° apart) and 3 La (1 at 2.89, 1 at 2.93 and 1 at 2.97 Å)", "S2": "2 Li at 2.49 and 2.57 Å (99° apart) and 4 La at 2.95 to 3.04 Å"}, "shortest_distances_of_other_pairs_Å": {"Li–La": 3.25, "Li–Li": 3.79}, "lowest_mixture_of_other_formulas": [{"formula": "La2S3", "space_group": "Pnma", "share_of_atoms": 0.625, "formation_energy_eV_per_atom": -2.517, "structure_is_from": "the Materials Project"}, {"formula": "Li2S", "space_group": "Fm-3m", "share_of_atoms": 0.375, "formation_energy_eV_per_atom": -1.511, "structure_is_from": "the Materials Project"}], "energy_above_that_mixture_meV_per_atom": -8}, "structure": {"cell": {"a": 6.944, "b": 7.384, "c": 7.005, "beta": 101.81}, "sites": [["Li", "4e", 0.1737, 0.1415, 0.1848], ["La", "4e", 0.297, 0.5671, 0.1953], ["S", "4e", 0.0716, 0.6339, 0.7996], ["S", "4e", 0.4152, 0.2375, 0.986]], "relaxed_in": "r²SCAN", "before_relaxation": {"source": "a calculated one from the Alexandria database", "space_group": "P2_1/c", "cell": {"a": 6.958, "b": 7.378, "c": 7.009, "beta": 102.03}, "sites": [["Li", "4e", 0.1758, 0.1397, 0.1839], ["La", "4e", 0.2961, 0.5673, 0.1948], ["S", "4e", 0.0701, 0.6354, 0.8007], ["S", "4e", 0.4168, 0.2379, 0.9856]]}}, "notes_on_the_results": {"notes": ["Through its 4 S, Li shares a face with 1 La, edges with 3 La, and corners with 4 Li (Li–S–Li 99 to 152°) and 5 La. Through its 7 S, La shares a face with 1 Li, edges with 3 Li and 7 La, and corners with 5 Li and 4 La.", "Learned potentials relaxed some other structures of this formula and put them higher, and DFT didn't calculate them. The nearest are in space groups R-3m and I4_1/amd, and are estimated to lie about 60 and 65 meV per atom higher.", "The relaxed crystal is itself among the listed phases, one from Alexandria.", "No moments survive from a start with parallel spins.", "The band gap is indirect, from Γ to the zone-boundary point k = (0.5, 0, 0). The least direct gap lies at the zone-boundary point k = (0.5, 0, 0). Here k is in the reciprocal axes of the conventional cell."]}, "run_times": {"relaxation_and_ground_state": ["The learned potential PET-MAD, first guess at the structure, which DFT may not use (16 atoms): 12 s on 4 vCPUs (AMD EPYC).", "r²SCAN single point (16 atoms, 36 k-points, spin-polarised): 15 s on 4 vCPUs (AMD EPYC).", "r²SCAN single point (16 atoms, 120 k-points): 9 s on 16 vCPUs (AMD EPYC).", "r²SCAN relaxation (16 atoms, 36 k-points, 5 steps): 10 s on 16 vCPUs (AMD EPYC).", "r²SCAN single point with band energies (16 atoms, 36 k-points, bands at 89 k-points): 10 s on 16 vCPUs (AMD EPYC).", "r²SCAN single point with band energies (16 atoms, 36 k-points, bands at 22 k-points): 9 s on 4 vCPUs (AMD EPYC).", "Together these used 10 vCPU-minutes."]}}